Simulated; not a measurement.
{"step": "Al(CH3)2Br* → Al(CH3)Br* + CH3*", "face": "Al₃Ta(110)", "about": "Part of a network of reactions for the thermal atomic layer deposition of Al3Ta on itself. The slab was cut from the crystal at rev-vdW-DF2's lattice (a = 3.846, c = 8.550 Å), and is 8.1 Å thick, with its lowest 57% of atoms held and Al outermost. In rev-vdW-DF2 it had the lowest surface energy of 23 endings of 9 low-index faces that aren't polar, each in its smallest cell, at chemical potentials midway between those of the film's equilibria with its two neighbouring solids. In rev-vdW-DF2's tests of this slab with Cl, CO and an adatom, a finer k-mesh than the energies' moved an energy of adsorption by up to 0.01 eV (0.7%), a wider cell (where the site was the same) by 0.01 eV (0.6%), and more held layers by 0.04 eV (2.3%), where the percentages are of those energies' mean size.", "method": "Plane-wave PAW DFT in our DFT code. rev-vdW-DF2 made the structures and vibrations, from starts that learned potentials proposed, and r²SCAN+rVV10, optB88-vdW and RPBE are single points on those structures. optB88-vdW is close kin to rev-vdW-DF2, so their agreement shows little, and RPBE has no dispersion, so it binds large fragments too weakly. A star marks what is adsorbed. Each fragment is alone in its cell on a clean face, where a film that grows is crowded and rough. Energies are electronic, with no zero-point energy unless they say so. The slab is Al66Ta18, with its lowest 48 atoms held, in a cell of 1.40 nm² by 25 Å, with a dipole correction. Its k-mesh is 2×2 shifted for structures and 3×3 for energies, which are extrapolated from a Gaussian smearing of 0.2 eV. Each energy had a search for lower electronic states. rev-vdW-DF2's also tested for a magnet, and the other methods have spin only where it found one. Wavenumbers are with the slab held still, so by the reduced mass the stretch of a bond to one of its atoms is too low, by up to about half where that atom is much the lighter. Reactants and products are each at their lowest found, and apart, from runs that aren't among those timed here. Free molecules and solids were relaxed in rev-vdW-DF2 too, in cells and meshes of their own, and each method has one cutoff for them and the slab. Atoms count as bonded within 1.22 times the sum of their covalent radii plus 0.1 Å, and hollows of different stacking aren't told apart.", "search": "The learned potential PET-MAD began 18 scans and 40 guesses with the bonds half made, and refined the lowest, which it also tried at 24 other places. Another learned potential climbed from 32 copies of the lowest tops. DFT tried 3 of the lowest paths, and a lower one may exist. Moves between sites and conformers are taken to be faster than the step. One calculator jumped between all these structures, which is the likely cause of any warning on its trajectory's energy.", "known_errors": ["Against 15 barriers of small molecules on Ru, Rh, Ir and NiAl, derived from measurements (three are those of functionals that match molecular beams, one of them RPBE), the mean absolute error was 0.41 eV (46% of the mean size) in rev-vdW-DF2, 0.50 (55%) in r²SCAN+rVV10, 0.35 (39%) in optB88-vdW and 0.16 (18%) in RPBE. On average rev-vdW-DF2 put the 7 from the gas 0.56 eV (77%) too low, the 5 splittings on the surface 0.29 eV (31%) too low and the 3 recombinations 0.28 eV (22%) too high. In rev-vdW-DF2, 29 differences between them of over 0.2 eV (0.87 on average) were 58% off, and 86% had the right sign. So rev-vdW-DF2 missed our pass mark (0.2 eV and 25%, with differences under 50% off and 85% right in sign). RPBE met it. Trends between faces are barely tested. No measured case had a halogen, a precursor or a large ligand, or was on Mo or a silicide.", "In all 26 whole reactions that were checked against tabulated enthalpies (of metal halides, carbonyls and RuO₄), all four methods put the way from the gaseous precursor to the film too far uphill, by a mean 1.6 to 1.9 eV a molecule (47% to 57% of the mean size). Their spread doesn't show this error, and how it's shared among the steps is unknown.", "A random 162 steps were searched again on PET-MAD alone, about three times as hard and from another seed. In rev-vdW-DF2 its top was over 0.1 eV lower (about 14% of a typical barrier) in 24, and that much higher in 11. Only 10 of the lower ones were converged saddles that lead to the products, and those were at most 0.5 eV lower.", "As a test of the program alone, VASP made r²SCAN+rVV10 single points on the same structures for 1099 steps of smaller fragments without spin. Its barriers differed from our DFT code's by a mean 0.004 eV (0.6% of their mean size), and by at most 0.03."], "outcome": "In DFT a rough band between a minimum of the reactants and one of the products showed no saddle above both, so the top is the highest minimum on it.", "top_above_the_reactants_eV": {"rev-vdW-DF2": 0.03, "r²SCAN+rVV10": 0.1, "optB88-vdW": 0.01, "RPBE": -0.01, "range": "0.11 eV, of values near zero (0.09 eV without RPBE)"}, "top_above_the_free_molecule_eV": {"rev-vdW-DF2": -1.53, "r²SCAN+rVV10": -1.63, "optB88-vdW": -1.51, "RPBE": -0.65, "range": "0.98 eV, 74% of their mean size (0.12 eV without RPBE)", "signs": "agree"}, "reaction_energy_eV": {"rev-vdW-DF2": 0.24, "r²SCAN+rVV10": 0.36, "optB88-vdW": 0.22, "RPBE": 0.09, "range": "0.27 eV, 119% of their mean size (0.14 eV without RPBE)", "signs": "agree"}, "rates": {"about": "By transition-state theory, at kT/h over the highest in free energy of the top and the two sides, with no tunnelling, diffusion or count of equivalent paths. Where two fragments meet, a constant is per site, and is to be multiplied by both coverages. The adsorbate's atoms vibrate harmonically on a rigid slab, with imaginary modes and those under 50 cm⁻¹ raised to that, which understates the entropy of what is loosely bound.", "°C": [200, 300, 400], "forward": {"rev-vdW-DF2_zero_point_change_to_the_top_eV": 0.0, "rev-vdW-DF2_prefactor_over_the_top_at_300_°C_per_s": "5.2e+13", "log10_rate_constant_per_s": {"rev-vdW-DF2": [11.9, 12.5, 12.9], "r²SCAN+rVV10": [10.6, 11.4, 12.0], "optB88-vdW": [12.2, 12.7, 13.0], "RPBE": [13.0, 13.1, 13.1], "range": [2.4, 1.7, 1.1], "range_without_RPBE": [1.6, 1.3, 1.0]}}, "backward": {"rev-vdW-DF2_zero_point_change_to_the_top_eV": 0.01, "rev-vdW-DF2_prefactor_over_the_top_at_300_°C_per_s": "2.2e+12", "log10_rate_constant_per_s": {"rev-vdW-DF2": [13.0, 13.1, 13.1], "r²SCAN+rVV10": [13.0, 13.1, 13.1], "optB88-vdW": [13.0, 13.1, 13.1], "RPBE": [12.4, 12.3, 12.3], "range": [0.6, 0.8, 0.8], "range_without_RPBE": [0.0, 0.0, 0.0]}}, "from_the_gas": {"about": "Of an ideal gas that is trapped at every collision, and then either leaves or takes this step, on 15 sites a nm².", "collisions_per_site_and_s_at_10_Pa": [6900.0, 6300.0, 5800.0], "log10_chance_per_collision": {"rev-vdW-DF2": [0.0, 0.0, 0.0], "r²SCAN+rVV10": [0.0, 0.0, 0.0], "optB88-vdW": [0.0, 0.0, 0.0], "RPBE": [0.0, -0.2, -0.6], "range": [0.0, 0.2, 0.6], "range_without_RPBE": [0.0, 0.0, 0.0]}}}, "in_rev-vdW-DF2": {"apart": {"Al(CH3)2Br*": "Al to 3 Al and 1 Ta; Br to 1 Al; C to 1 Al", "Al(CH3)Br*": "Al to 4 Al and 1 Ta; Br to 1 Al", "CH3*": "C to 1 Al"}, "along_the_path": {"before": {"eV_against_the_top_on_the_structures_mesh": -0.03, "parting_Al1–C3_Å": 2.29, "bonded": "Al to 3 Al and 1 Ta; Br to 1 Al; C to 1 Al"}, "top": {"eV_against_the_top_on_the_structures_mesh": 0.0, "parting_Al1–C3_Å": 2.99, "bonded": "Al to 4 Al and 1 Ta; Br to 1 Al; C to 1 Al"}, "after": {"eV_against_the_top_on_the_structures_mesh": 0.0, "parting_Al1–C3_Å": 2.99, "bonded": "Al to 4 Al and 1 Ta; Br to 1 Al; C to 1 Al"}}, "at_the_top": {"bonds_to_the_slab_Å": {"Al1–Ta(s)": [2.69], "Al1–Al(s)": [2.88, 2.91, 3.0, 3.03], "Br2–Al(s)": [2.57], "C3–Al(s)": [2.04]}, "own_bonds_Å": {"Al1–Br2": 2.54, "Al1–C7": 1.98}, "bader_charge_e": -0.98, "bader_charges_e": {"Al1": 1.28, "Br2": -0.81, "C3": -0.71, "C7": -0.72}, "work_function_eV": {"clean": 4.01, "with_it": 4.22}, "d_band_centre_of_the_bonded_atoms_when_clean_eV": 0.47, "largest_move_of_a_slab_atom_Å": 0.32, "wavenumbers_cm-1": "32 54 56 80 106 109 119 141 154 182 215 259 433 599 611 620 642 662 1172 1180 1375 1394 1399 1401 2900 2912 2972 2979 2986 3006", "structure_Å": "Al1 0.00 0.00 1.46; Br2 1.62 -1.59 2.60; C3 1.55 2.40 2.33; H4 1.38 1.53 2.98; H5 0.79 3.16 2.60; H6 2.53 2.81 2.62; C7 -1.28 0.38 2.92; H8 -1.18 -0.36 3.73; H9 -1.14 1.38 3.35; H10 -2.32 0.32 2.54; Ta(s) 0.22 0.01 -1.23; Al(s) 1.65 -2.15 0.09; Al(s) -1.16 2.18 -0.09; Al(s) -1.15 -2.17 -0.06; Al(s) 1.64 2.23 0.31"}}, "notes": ["No barrier was sought between the gas and its adsorbed state.", "In rev-vdW-DF2, r²SCAN+rVV10, optB88-vdW, RPBE the top lies below the reactants or the products, so the barrier is only the rise to the higher of those."], "run_times": ["a search for a fragment's poses with the learned potential PET-MAD (94 atoms): 417 s on 16 vCPUs (AMD EPYC).", "a search for a step's saddles with the learned potential PET-MAD (94 atoms): 886 s on 16 vCPUs (AMD EPYC).", "rev-vdW-DF2 search for a saddle and its ends in our DFT code, with the learned potential PET-MAD choosing the steps, 2 runs (94 atoms): 265 to 1,192 s each on 16 vCPUs (AMD EPYC, Intel Xeon).", "rev-vdW-DF2 relaxation of a slab in our DFT code (84 atoms): 35 s on 16 vCPUs (AMD EPYC).", "rev-vdW-DF2 single point on a slab in our DFT code, with a search for lower electronic states, 3 runs (84 to 94 atoms): 18 to 384 s each on 16 vCPUs (AMD EPYC, Intel Xeon).", "r²SCAN+rVV10 single point on a slab in our DFT code, with a search for lower electronic states, 2 runs (84 to 94 atoms): 126 to 226 s each on 16 vCPUs (AMD EPYC, Intel Xeon).", "optB88-vdW single point on a slab in our DFT code, with a search for lower electronic states, 2 runs (84 to 94 atoms): 29 to 46 s each on 16 vCPUs (AMD EPYC).", "RPBE single point on a slab in our DFT code, with a search for lower electronic states, 2 runs (84 to 94 atoms): 28 to 37 s each on 16 vCPUs (AMD EPYC).", "searches for saddles and their ends with a learned potential, and not DFT (94 atoms): 28 s on one shared H100.", "rev-vdW-DF2 force constants of an adsorbate by finite differences in our DFT code, 2 runs (94 atoms): 1,054 to 1,934 s each on 16 vCPUs (Intel Xeon)."]}